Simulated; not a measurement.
{"formula": "ZnMn2S4", "space_group": "Fd-3m", "property": "orbital make-up of the electronic states", "method": {"name": "r²SCAN, with Löwdin's projections of the states", "program": "our DFT code", "known_error": "In our tests on 61 crystals, our DFT code and VASP agreed within 0.05 eV on a centre and 1 point on a share nine times in ten, but another choice of orbitals often changes a share by 10 to 60% of itself, and typically moves a centre by 0.1 eV, or by 0.3 for an early metal's d and 0.7 for a metal's p."}, "notes": ["Our DFT code projects the states on free atoms' orbitals, made orthogonal by Löwdin's method, and our own script averages over energy, so counts and shares are approximate.", "A shell's centre is the mean energy of the middle 80% of its filled states, over all its element's atoms, and its marks are the means around their 10% and 90% points. Its count includes its share of the bonds, so a formally empty shell has one too.", "In our tests against measurement (in arXiv:1505.05245 and arXiv:2007.11150), r²SCAN put the d states of Zn and Cd 1.6 to 3.2 eV too high.", "Energies are from the Fermi level, and states are counted down to −12 eV, or −17 for Zn 3d and S 3p. A shell may have gaps between its marks, so its centre is a mean and needn't be a level. Weight in a distant band can pull a mark far out, and the centre too.", "Densities of states are of both spins, and are converged to about 5%, except beside narrow peaks and in dips. Those at the Fermi level are averaged over about 0.1 eV, so beside a steep edge they take in its tail.", "The rest of the states lies in shells that aren't named, such as most elements' outer s, or in no orbital, as between the atoms. Most metals' empty p shells aren't projected on, so their neighbours' counts and shares take in part of that weight.", "The remaining notes are on the crystal's structure and ground state.", "Without a U, r²SCAN can turn an insulating sulfide or selenide with moments into a metal, as r²SCAN did GaV₄S₈ in our tests, though most such metals had no gap in HSE06 either.", "r²SCAN can give a metal moments that are too large, or that the real one lacks, and can choose the wrong order."], "caution": "The crystal's structure or ground state is in some doubt; see the notes after the results.", "values": {"filled_shells": {"Zn 3d": {"electrons_per_atom": 10.0, "centre_eV": -7.23, "lower_mark_eV": -7.4, "upper_mark_eV": -6.4}, "Mn 3d": {"electrons_per_atom": 5.2, "centre_eV": -3.62, "lower_mark_eV": -5.1, "upper_mark_eV": -1.7}, "S 3p": {"electrons_per_atom": 4.9, "centre_eV": -3.56, "lower_mark_eV": -6.0, "upper_mark_eV": -1.4}}, "states_at_the_fermi_level_per_eV_per_atom": 0.43, "mean_states_per_eV_per_atom_in_ranges_from_the_fermi_level": {"−1.5 to 0 eV": 0.31, "−0.3 to 0 eV": 0.39, "0 to 0.3 eV": 0.41, "0 to 1.5 eV": 0.32}, "shares_at_the_fermi_level_percent": {"S 3p": 61, "Mn 3d": 33, "Zn 3d": 1, "the rest": 5}, "states_at_the_fermi_level_per_eV_per_atom_of_its_element": {"Zn 3d": 0.018, "Mn 3d": 0.5, "S 3p": 0.45}}, "structure": {"origin_choice": 2, "cell": {"a": 10.112}, "sites": [["Zn", "8a", 0.125, 0.125, 0.125], ["Mn", "16d", 0.5, 0.5, 0.5], ["S", "32e", 0.2579, 0.2579, 0.2579]], "relaxed_in": "r²SCAN", "starting_structure": "a calculated one from the Materials Project"}, "ground_state": {"method": "r²SCAN", "program": "our DFT code", "energy_above_hull_meV_per_atom": 39, "magnetic_order": "ferromagnetic"}, "notes_on_the_results": {"notes": ["Within 1.5 eV of the Fermi level the density of states, per eV and atom and averaged over about 0.1 eV, is highest (0.51) at +0.60 eV. It stays above half of that from −0.53 to +0.72 eV. Within 1.5 eV of the Fermi level it is lowest (0.084) at +0.85 eV.", "The remaining notes are on the crystal's structure and ground state.", "The Mn ions lie on a symmetry axis and, by a rough count from the net moment, may have their d level partly filled, and no run started from a Jahn–Teller distortion that alternates from ion to ion. So r²SCAN could have missed a gap that needs such a distortion, or an order of the orbitals or charges."]}, "run_times": {"this_property": ["Our DFT code, r²SCAN single point with density of states (14 atoms, 6×6×6 k-mesh, 11×11×11 k-mesh for the density of states, spin-polarised): 44 s on 16 vCPUs (Intel Xeon)."]}}